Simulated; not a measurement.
{"formula": "Ca4Au3As", "space_group": "I4/mmm", "property": "orbital make-up of the electronic states", "method": {"name": "r²SCAN, with Löwdin's projections of the states", "program": "our DFT code", "known_error": "In our tests on 61 crystals, our DFT code and VASP agreed within 0.05 eV on a centre and 1 point on a share nine times in ten, but another choice of orbitals often changes a share by 10 to 60% of itself, and typically moves a centre by 0.1 eV, or by 0.3 for an early metal's d and 0.7 for a metal's p."}, "notes": ["Our DFT code projects the states on free atoms' orbitals, made orthogonal by Löwdin's method, and our own script averages over energy, so counts and shares are approximate.", "A shell's centre is the mean energy of the middle 80% of its filled states, over all its element's atoms, and its marks are the means around their 10% and 90% points. Its count includes its share of the bonds, so a formally empty shell has one too.", "Energies are from the Fermi level, and states are counted down to −12 eV, or −17 for As 4s and As 4p. A shell may have gaps between its marks, so its centre is a mean and needn't be a level. Weight in a distant band can pull a mark far out, and the centre too.", "Densities of states are of both spins, and are converged to about 5%, except beside narrow peaks and in dips. Those at the Fermi level are averaged over about 0.1 eV, so beside a steep edge they take in its tail.", "The empty d shell of Ca is projected on for the shares, and not for the counts.", "The d shell of Ca is wide enough to take in part of the neighbours' states, so its weight at the Fermi level can be too high.", "These states are calculated without spin–orbit coupling, which would split Au 5d."], "caution": "Some of these results are doubtful; see the notes after them.", "structure": {"cell": {"a": 5.118, "c": 14.335}, "sites": [["Ca", "8g", 0, 0.5, 0.1242], ["Au", "2a", 0, 0, 0], ["Au", "4e", 0, 0, 0.2434], ["As", "2b", 0, 0, 0.5]], "relaxed_in": "r²SCAN", "starting_structure": "a calculated one from the Alexandria database"}, "values": {"filled_shells": {"Au 5d": {"electrons_per_atom": 9.9, "centre_eV": -4.74, "lower_mark_eV": -5.2, "upper_mark_eV": -4.1}, "As 4s": {"electrons_per_atom": 1.8, "centre_eV": -10.71, "lower_mark_eV": -10.8, "upper_mark_eV": -8.5}, "As 4p": {"electrons_per_atom": 4.8, "centre_eV": -2.4, "lower_mark_eV": -4.6, "upper_mark_eV": -1.2}}, "states_at_the_fermi_level_per_eV_per_atom": 0.45, "mean_states_per_eV_per_atom_in_ranges_from_the_fermi_level": {"−1.5 to 0 eV": 0.27, "−0.3 to 0 eV": 0.4, "0 to 0.3 eV": 0.43, "0 to 1.5 eV": 0.44}, "shares_at_the_fermi_level_percent": {"Ca 3d": 50, "As 4p": 5, "Au 5d": 3, "As 4s": 1, "the rest": 41}, "states_at_the_fermi_level_per_eV_per_atom_of_its_element": {"Ca 3d": 0.44, "Au 5d": 0.038, "As 4s": 0.021, "As 4p": 0.19}}, "ground_state": {"method": "r²SCAN", "program": "our DFT code", "energy_above_hull_meV_per_atom": 60, "magnetic_order": "none"}, "notes_on_the_results": {"notes": ["Within 1.5 eV of the Fermi level the density of states, per eV and atom and averaged over about 0.1 eV, is highest (0.54) at +0.80 eV. Within 1.5 eV of the Fermi level it is lowest (0.15) at −0.80 eV.", "The rest of the states lies in shells that aren't named, such as most elements' outer s, or in no orbital, as between the atoms. At the Fermi level it is so large that the named shells are a poor description. Most metals' empty p shells aren't projected on, so their neighbours' counts and shares take in part of that weight."]}, "run_times": {"this_property": ["Our DFT code, r²SCAN single point with density of states, 2 runs (8 atoms, 8×8×8 k-mesh, 14×14×14 k-mesh for the density of states): 23 to 25 s each on 16 vCPUs (AMD EPYC).", "Of these, the runs added for the analysis of the shells (methods run: r²SCAN) used 6.1 vCPU-minutes.", "Of these, the runs added for the analysis of the Fermi level (methods run: r²SCAN) used 6.7 vCPU-minutes.", "A calculation may also rest on runs that weren't added for it."]}}